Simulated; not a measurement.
{"formula": "LiTaO3", "space_group": "C2/m", "property": "elastic stiffness", "method": {"name": "r²SCAN, from the stresses under small strains with the atoms relaxed, at 0 K", "program": "dft", "known_error": "In our tests of r²SCAN on semiconductors and insulators without moments, the bulk modulus was typically 6% from the measured one (167 crystals), and the shear modulus 4%, mostly too high (57)."}, "notes": ["The values leave out spin–orbit coupling.", "The remaining notes are on the crystal's structure and ground state.", "In a wide-gap oxide of Ti, V, Nb, Ta, Mo or W, the gap in r²SCAN is typically 0 to 15% below the measured edge of absorption, by our tests."], "caution": "Some of these results are doubtful; see the notes after them.", "values": {"bulk_modulus_GPa": null, "shear_modulus_GPa": null, "young_modulus_GPa": null, "poisson_ratio": null, "elastically_stable": null, "elastic_constants_GPa": null, "density_g_per_cm3": 6.54}, "measured": ["Measured on LiTaO3 (trigonal, R3c): density 7.45 g/cm³ (single crystal, 298 K).", "Measured on LiTaO3 (3m, R3c): density 7.45 g/cm³ (single crystal)."], "structure": {"cell": {"a": 9.32, "b": 8.351, "c": 6.159, "beta": 91.54}, "sites": [["Li", "4g", 0, 0.1858, 0], ["Li", "4i", 0.1849, 0, 0.6753], ["Ta", "4h", 0, 0.3051, 0.5], ["Ta", "4i", 0.2581, 0, 0.2266], ["O", "4i", 0.1547, 0, 0.9716], ["O", "4i", 0.3687, 0, 0.5572], ["O", "8j", 0.1, 0.3291, 0.7911], ["O", "8j", 0.1286, 0.1555, 0.3816]], "relaxed_in": "r²SCAN", "starting_structure": "a guess, made by putting other elements into another crystal's structure, and relaxing or resizing it with learned potentials"}, "ground_state": {"method": "r²SCAN", "program": "dft", "energy_above_hull_meV_per_atom": 62, "magnetic_order": "none"}, "notes_on_the_results": {"notes": ["A strain of about 1% moves atoms by up to 1.08 Å, and that cell ends about 11 meV per atom below the relaxed crystal. So the crystal is unstable, or only a small barrier keeps it from a lower structure, and there are no reliable elastic constants. Atoms of the site Li2, counting that element's sites in the structure's order, move furthest, one of them roughly along [1−20], under the strain ε₅ = +1.5%, ε₆ = −1.5% (x along a and y in the plane of a and b).", "A linear fit to the stresses all the same gives, in GPa, C₁₁ = 202, C₁₂ = 95.8, C₁₃ = 27.5, C₂₂ = 217, C₂₃ = 46.9, C₃₃ = 83.3, C₄₄ = 46.5, C₅₅ = 35.1, C₆₆ = −8.0, C₁₅ = 15.6, C₂₅ = 3.4, C₃₅ = −14.6, C₄₆ = 46.0 (atoms relaxed under strains of about 1%, x along a and y in the plane of a and b). By those the crystal would be mechanically unstable, but such a fit can't show that it is. These numbers may be far off, and don't count as results.", "That fit includes the lower structure's stress, so its numbers aren't this crystal's.", "The remaining notes are on the crystal's structure and ground state.", "The crystal lies 62 meV per atom above another structure of this formula, a measured one (COD 2101846) in space group R3c."]}, "run_times": {"this_property": ["r²SCAN relaxation in a fixed cell for the elastic constants, 8 runs (20 atoms, 80 k-points): from 10 s (6 steps) to 36 s (13 steps) on 16 vCPUs, summing to 2.9 min."]}}